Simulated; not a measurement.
{"formula": "ScCuAl4", "space_group": "Cmcm", "property": "optical response and colour of a metal", "method": {"name": "r²SCAN", "program": "dft", "known_error": "In our tests on 21 metals, its reflectance near 633 nm missed the measured one by 4 percentage points in the median, but by 19 to 28 in copper, TiN and AuAl₂, and in an earlier test by 38 in VN."}, "notes": ["The spectrum is that of independent particles, without local fields or spin–orbit coupling. The free electrons' damping isn't calculated, but taken as 0.1 eV. The transitions between bands are smeared by 0.1 eV, and their lifetimes, which would smooth peaks and dips, are left out.", "A reflectance is a flat surface's at normal incidence, and the colour is that of its mirror reflection in daylight. They and ε are means over polarisations. The film is free-standing and has that mean ε, and the sunlight is AM1.5G. The sphere is far smaller than the wavelength, and a value for a range is a mean over photon energy.", "The lowest plasmon is taken as the first energy at which ε₁ rises through zero with an ε₂ under 2, or under 5 if that zero is sharp. The strongest peak of energy loss can lie far higher. Over 8 eV ε₁ often grazes zero, so the plasmon can be many eV wide, and another zero could have counted. Its energy hasn't been tested against measurement."], "structure": {"cell": {"a": 3.954, "b": 15.028, "c": 6.631}, "sites": [["Sc", "4c", 0, 0.3837, 0.25], ["Cu", "4c", 0, 0.7328, 0.25], ["Al", "4a", 0, 0, 0], ["Al", "4c", 0, 0.5732, 0.25], ["Al", "8f", 0, 0.1821, 0.0528]], "relaxed_in": "r²SCAN", "starting_structure": "a calculated one from the Alexandria database"}, "values": {"unscreened_plasma_energy_of_free_electrons_eV": 3.77, "least_unscreened_plasma_energy_over_polarisations_eV": 3.35, "polarisation_of_plasmon_and_onset": "along a", "lowest_plasmon_eV": 15.33, "interband_onset_eV": null, "reflectance_percent": {"450 nm": 65, "550 nm": 63, "633 nm": 61, "650 nm": 61}, "permittivity_at_633_nm": {"ε1": 1.1, "ε2": 33}, "interband_ε2": {"0.5 eV": 73, "0.75 eV": 57, "1 eV": 53, "1.25 eV": 39, "1.5 eV": 32, "2 eV": 32, "3 eV": 20, "5 eV": 7.3}, "colour_CIELAB": {"L*": 83, "a*": -1, "b*": -2, "C*": 2}, "sunlight_absorbed_by_an_opaque_piece_percent": 36, "daylight_through_a_10_nm_film_percent": 12, "width_of_hyperbolic_range_eV": 0.0, "absorption_of_a_small_sphere_in_water_um2_per_um3": {"400 to 700 nm": 9.3, "700 to 1350 nm": 3.7}, "mean_interband_ε2_from_800_to_2500_nm": 49}, "ground_state": {"method": "r²SCAN", "program": "dft", "energy_above_hull_meV_per_atom": 71, "magnetic_order": "none"}, "notes_on_the_results": {"notes": ["The free electrons' plasma energy is 3.77 eV (4.2 along a, 3.3 along b and 3.8 along c). The plasmon is given for light polarised along a, where the crystal conducts best. That polarisation's ε₁ first rises through zero at 1.47 eV, but with an ε₂ of 32 that is too damped to count as a plasmon. The lowest zero that is sharp, or has little loss, is the plasmon at 15.33 eV.", "For light polarised along a, the ε₂ of the transitions between bands is already over 1 at 0.3 eV, the lowest energy that is looked at, so no onset is given. A clear window, in which it stays under 1 just above the plasmon, is looked for only where the plasmon lies under 5 eV.", "At 633 nm, by axis, ε is 0.41 + 27i along a, 8.6 + 34i along b and −5.8 + 37i along c. Depending on the polarisation, it reflects 58% along a, 59% along b and 66% along c, a contrast of 8 points.", "The absorption of a small sphere of it in water has no strong, clear peak between 0.5 and 5 eV, but rises to 55 μm² per μm³ by 5 eV. The sphere's plasmon needs ε₁ near −3.5 and a small ε₂.", "From 1.67 eV to 2.39 eV, ε₁ is negative for one polarisation and positive for another, and that is the widest of several such stretches. But to count as hyperbolic it has to be larger in size than ε₂ in both, and no such range is 0.05 eV wide. Within that stretch it comes nearest at 2.05 eV, where ε is 1.5 + 27i along a, 6.9 + 36i along b and −7.0 + 36i along c."]}, "run_times": {"this_property": ["r²SCAN single point with independent-particle optics (12 atoms, 360 k-points, 180-point k-mesh for the optics, 113 bands, k·p interpolation between the k-points): 93 s on 4 vCPUs (AMD EPYC)."]}}